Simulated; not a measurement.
{"formula": "Sc3Pd12Sn", "space_group": "P4/mmm", "property": "pair of antisites", "of": {"defect": "Sc and Sn on each other's sites", "charge": 0}, "method": {"name": "r²SCAN supercell, relaxed in a fixed cell", "program": "dft", "known_error": "It wasn't checked against measurement; in our tests larger cells changed it by up to 0.52 eV, and may change it by more where the two atoms aren't neighbours or leave their sites."}, "notes": ["Two nearby atoms of unlike elements, from among Pd, Sc and Sn, were exchanged in a supercell of 80 atoms that repeats every 8.9 Å, and all atoms were relaxed in the fixed cell.", "An element's sites are numbered in the order in which the structure lists them.", "The values leave out spin–orbit coupling."], "structure": {"cell": {"a": 3.985, "c": 15.897}, "sites": [["Sc", "1a", 0, 0, 0], ["Sc", "2g", 0, 0, 0.2486], ["Pd", "1c", 0.5, 0.5, 0], ["Pd", "1d", 0.5, 0.5, 0.5], ["Pd", "2h", 0.5, 0.5, 0.25], ["Pd", "4i", 0, 0.5, 0.1246], ["Pd", "4i", 0, 0.5, 0.3742], ["Sn", "1b", 0, 0, 0.5]], "relaxed_in": "r²SCAN", "starting_structure": "a calculated one from the Alexandria database"}, "values": {"energy_to_exchange_two_nearby_atoms_eV": -0.02}, "ground_state": {"method": "r²SCAN", "program": "dft", "energy_above_hull_meV_per_atom": 0, "magnetic_order": "none"}, "notes_on_the_results": {"notes": ["The cheapest pair is Sc1–Sn (7.95 Å), whose exchange takes −0.02 eV. Since that is below zero, the crystal is lower with some atoms exchanged than in this order.", "The mean distance to the atoms that were nearest to each site goes from 2.81 to 2.82 Å with Sn on Sc1's site (12 Pd) and from 2.82 to 2.82 Å with Sc on Sn's site (12 Pd).", "A learned potential (PET-OMat) gave DFT its first guesses, and found no other low minimum by pushing the atoms around this pair, leaving aside any in which it goes back. Also relaxed: Sc2–Sn (4.00 Å), 0.04 eV higher. Further pairs were relaxed only with that potential, which puts Pd5–Sn (2.82 Å), Pd3–Sn (4.87 Å), Pd4–Sn (6.29 Å) and 10 more higher, though it can misrank them."]}, "run_times": {"this_property": ["The learned potential PET-OMat, relaxations of a supercell with an antisite pair (80 atoms, 15 defect positions): 38 s on 16 vCPUs (AMD EPYC).", "r²SCAN relaxation in a fixed cell, 3 runs (80 atoms, 18 k-points): from 2.1 min (3 steps) to 2.5 min (4 steps) on 16 vCPUs (AMD EPYC), summing to 6.8 min.", "r²SCAN single point, 7 runs: from 81 s (16 atoms, 600 k-points) to 7.5 min (80 atoms, 120 k-points) on 16 vCPUs (AMD EPYC), summing to 27 min.", "r²SCAN single point (16 atoms, 90 k-points): 24 s on 4 vCPUs (AMD EPYC).", "Together these used 9.3 vCPU-hours.", "Its runs, timed or not, include those on the perfect crystal."]}}